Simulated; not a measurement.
{"formula": "Sc4RuIr2Sn", "space_group": "R-3m", "property": "relaxed structure and formation energy", "method": {"name": "r²SCAN", "program": "dft", "known_error": "On alloys and other crystals with few anions or none in our tests, it missed measured formation enthalpies by 0.05 eV per atom and volumes by 1.5% on average. Its competing phases and elements may have used any of our builds. Put on one zero, their energies agreed within 0.13 meV per atom in nine of ten, but about one magnetic run in fifty ended in another state."}, "notes": ["A learned potential took the relaxation's first steps, and DFT finished it. No distortion of lower symmetry was looked for, except any that an order of spins or orbitals brings, so the crystal may be unstable against one.", "The values with spin–orbit coupling rest on a further run, with no atom moved. All the others leave it out.", "The hull is built from a list of measured and predicted phases of these elements, in the same method. Most of those were relaxed by a learned potential and then loosely by DFT, which in a few left the potential's cell as it was.", "In our tests the cohesive energies of 22 transition metals missed by 0.4 eV per atom on average, and a compound carries its elements' errors in proportion.", "The states at the Fermi level are averaged over about 0.1 eV.", "A label such as Sc1 counts that element's sites, in the structure's order.", "The formation energy is relative to hcp Sc (ferromagnetic in r²SCAN, unlike the real metal; the moments lower that metal by about 40 meV per Sc atom), hcp Ru, fcc Ir and grey Sn.", "Our list of phases has no other structure of this formula, so none was compared.", "r²SCAN puts grey tin, the reference for Sn, about 0.1 eV per atom too far below white tin, the metal (against the real difference in Mehl et al., arXiv:2010.07168). So a metal's formation energy can be about 0.1 eV too high for each Sn atom, as our fit to measured intermetallics also finds, with a wide scatter. That changes its energy above the hull only where elemental Sn is a competing phase."], "values": {"formation_energy_eV_per_atom": -0.848, "energy_above_hull_meV_per_atom": 72, "cohesive_energy_eV_per_atom": 5.84, "band_gap_eV": 0.0, "states_at_fermi_level_per_eV_per_atom": 0.3, "unenhanced_sommerfeld_coefficient_mJ_per_K2_per_mol_of_atoms": 0.7, "density_g_per_cm3": 9.16, "volume_Å3_per_atom": 17.77, "magnetic_order": "none", "formation_energy_with_spin_orbit_eV_per_atom": -0.84, "band_gap_with_spin_orbit_eV": 0.0, "states_at_fermi_level_with_spin_orbit_per_eV_per_atom": 0.29, "dimensions_of_bonding": 3, "is_polar": false, "nearest_neighbours_Å": {"Sc–Ru": 2.69, "Sc–Ir": 2.74, "Sc–Sn": 2.91}, "neighbours": {"Sc1": "1 Ru at 2.69 Å, 4 Ir (3 at 2.79 and 1 at 3.06 Å), 3 Sn at 2.91 Å and 6 Sc (3 at 3.25 and 3 at 3.51 Å)", "Sc2": "4 Ir (1 at 2.74 and 3 at 2.88 Å), 3 Ru at 2.80 Å, 1 Sn at 2.98 Å and 6 Sc (3 at 3.16 and 3 at 3.25 Å)", "Ru": "8 Sc (2 at 2.69 and 6 at 2.80 Å) [cube]", "Ir": "8 Sc at 2.74 to 3.06 Å, 3 Ru at 3.28 Å and 3 Sn at 3.30 Å", "Sn": "8 Sc (6 at 2.91 and 2 at 2.98 Å) and 6 Ir at 3.30 Å"}, "lowest_mixture_of_other_formulas": [{"formula": "Sc6RuIr5", "space_group": "Cmmm", "share_of_atoms": 0.4, "formation_energy_eV_per_atom": -1.063, "structure_is_from": "Alexandria"}, {"formula": "Sc3RuIr2", "space_group": "P-3m1", "share_of_atoms": 0.25, "formation_energy_eV_per_atom": -0.985, "structure_is_from": "Alexandria"}, {"formula": "Sc5Sn3", "space_group": "P6_3/mcm", "share_of_atoms": 0.2, "formation_energy_eV_per_atom": -0.753, "structure_is_from": "the Materials Project"}, {"formula": "ScRuSn", "space_group": "I4/mmm", "share_of_atoms": 0.15, "formation_energy_eV_per_atom": -0.657, "structure_is_from": "OQMD"}], "energy_above_that_mixture_meV_per_atom": 72}, "structure": {"cell": {"a": 4.633, "c": 22.948}, "sites": [["Sc", "6c", 0, 0, 0.1172], ["Sc", "6c", 0, 0, 0.37], ["Ru", "3a", 0, 0, 0], ["Ir", "6c", 0, 0, 0.2506], ["Sn", "3b", 0, 0, 0.5]], "relaxed_in": "r²SCAN", "before_relaxation": {"source": "a calculated one from the Alexandria database", "space_group": "R-3m", "cell": {"a": 4.65, "c": 23.084}, "sites": [["Sc", "6c", 0, 0, 0.117], ["Sc", "6c", 0, 0, 0.37], ["Ru", "3a", 0, 0, 0], ["Ir", "6c", 0, 0, 0.2506], ["Sn", "3b", 0, 0, 0.5]]}}, "notes_on_the_results": {"notes": ["No lower state came from starting with parallel or opposed spins.", "It has no gap, as the valence and conduction bands overlap, by at least 0.69 eV.", "With spin–orbit coupling it has no gap, as the valence and conduction bands overlap by at least 0.66 eV. Without it there is none, as they overlap by at least 0.69 eV. The two overlaps come from different k-points, so a change in them needn't all be the coupling's."]}, "run_times": {"relaxation_and_ground_state": ["The learned potential PET-MAD, first guess at the structure, which DFT may not use (8 atoms): 8 s on 4 vCPUs (Intel Xeon).", "r²SCAN single point, 7 runs: from 6 s (8 atoms, 256 k-points, light settings) to 52 s (16 atoms, 128 k-points, spin-polarised, light settings) on 4 vCPUs, summing to 2.8 min.", "r²SCAN single point, 2 runs (16 atoms, 128 k-points, spin-polarised, light settings): 11 to 21 s each on 16 vCPUs.", "r²SCAN relaxation (8 atoms, 256 k-points, 5 steps): 26 s on 4 vCPUs (Intel Xeon).", "r²SCAN single point with band energies, 2 runs (8 atoms, 392 k-points): 11 s (bands at 154 k-points) and 20 s (bands at 524 k-points) on 16 vCPUs (Intel Xeon).", "r²SCAN single point with band energies, 2 runs (8 atoms, 392 k-points): 20 s (bands at 8 k-points) and 23 s (bands at 24 k-points) on 4 vCPUs (Intel Xeon).", "r²SCAN single point with density of states (8 atoms, 196 k-points, 1,568-point k-mesh for the density of states): 29 s on 4 vCPUs (Intel Xeon).", "r²SCAN+SOC single point with density of states (8 atoms, 196 k-points, 1,568-point k-mesh for the density of states): 27 s on 16 vCPUs (Intel Xeon).", "r²SCAN+SOC single point with band energies (8 atoms, 196 k-points, bands at 11 k-points): 8 s on 16 vCPUs (AMD EPYC).", "Together these used 44 vCPU-minutes."]}}